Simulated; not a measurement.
{"formula": "MnRhCuSn", "space_group": "F-43m", "property": "plasma frequency and Fermi velocity", "method": {"name": "r²SCAN", "program": "The DFT code and BoltzTraP2 26.3.1", "known_error": "In our tests on 28 metals, its plasma frequencies missed the measured ones by 13% in the median and were mostly too high, most of all in the magnets Fe and FeSn, at 1.7 and 2.6 times the measured."}, "notes": ["BoltzTraP2 interpolated the bands from 120 irreducible k-points. The sums over the Fermi surface are at 300 K, without spin–orbit coupling. The plasma frequency is Drude's, unscreened. All electrons are taken to have one mean free path λ, which isn't calculated. Correlations that make electrons heavier are left out.", "These are the figures of the magnetic order that is given, and can change much with that order.", "The remaining notes are on the crystal's structure and ground state.", "r²SCAN can give a metal moments that are too large, or that the real one lacks, and can choose the wrong order."], "structure": {"cell": {"a": 6.23}, "sites": [["Mn", "4a", 0, 0, 0], ["Rh", "4c", 0.25, 0.25, 0.25], ["Cu", "4d", 0.75, 0.75, 0.75], ["Sn", "4b", 0.5, 0.5, 0.5]], "relaxed_in": "r²SCAN", "starting_structure": "a calculated one from the Open Quantum Materials Database"}, "values": {"plasma_frequency_eV": 6.28, "rms_fermi_velocity_1e5_m_per_s": 7.28, "resistivity_times_mean_free_path_1e-16_ohm_m2": 9.47, "spin_polarisation_of_current_percent": 41}, "ground_state": {"method": "r²SCAN", "program": "dft", "energy_above_hull_meV_per_atom": 63, "magnetic_order": "ferromagnetic"}, "notes_on_the_results": {"notes": ["The mean plasma frequency is 5.28 eV for the majority spin and 3.40 eV for the minority spin, which add in squares. In these sums the two spins have 0.19 and 0.24 states per eV and atom, with root-mean-square velocities of 9.13 and 5.31 × 10⁵ m/s. With one relaxation time, the current's spin polarisation is 41%, in favour of the majority spin."]}, "run_times": {"this_property": ["r²SCAN single point with band energies, 2 runs (4 atoms, 16×16×16 k-mesh, spin-polarised): 46 s (bands at 56 k-points) and 53 s (bands at 120 k-points) on 4 vCPUs (Intel Xeon).", "r²SCAN single point with band energies (4 atoms, 16×16×16 k-mesh, bands at 320 k-points, spin-polarised): 14 s on 16 vCPUs (AMD EPYC).", "BoltzTraP2, band interpolation and Boltzmann transport, 2 runs (4 atoms, 6 bands): 15 s (120 irreducible k-points) and 16 s (56 irreducible k-points) on 4 vCPUs (AMD EPYC).", "Together these used 12 vCPU-minutes."]}}